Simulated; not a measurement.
{"formula": "Cs3La3PuO8", "space_group": "R-3m", "property": "electric field gradients and quadrupole couplings", "method": {"name": "r²SCAN+U (U = 1 eV on Pu)", "program": "dft", "known_error": "In our tests on 74 crystals, none a known magnet or with a U, 83 quadrupole couplings lay typically 10% from the measured ones, but small ones can be far off, and in four salts with nearly degenerate d orbitals Fe's Mössbauer splittings were mostly 1.6 to 3 times too large."}, "notes": ["The gradients are for atoms at rest. Vzz is the tensor's principal value of largest size. A coupling is the size of eQVzz/h, for the isotope's tabulated quadrupole moment Q (Stone, IAEA, INDC(NDS)-0833, 2021). A site's number counts its element's sites in the structure's order.", "Spin–orbit coupling is left out, which can move the gradients at and beside Pu. In our tests it moved some heavy elements' by next to nothing, and Bi's in Bi₂Se₃ by over half.", "The gradients are those of the magnetic state, whose order, uneven filling of the orbitals or slight distortion can give a site a gradient or an asymmetry that the structure's symmetry forbids. Where it makes a site's atoms differ, the largest is given. An NQR line leaves out the hyperfine field of that order, which would split it.", "The remaining notes are on the crystal's structure and ground state.", "r²SCAN+U can choose the wrong magnetic order, or give one to a crystal that really has none."], "caution": "The crystal's structure or ground state is in some doubt; see the notes after the results.", "values": {"sites": {"Cs": {"Vzz_1e21_V_per_m2": -18.6, "asymmetry": 0.17, "isotope": "133Cs", "quadrupole_coupling_size_MHz": 1.54, "highest_NQR_line_MHz": 0.329}, "La": {"Vzz_1e21_V_per_m2": 24.8, "asymmetry": 0.19, "Vzz_axis": "at 71° to its shortest bond (to O)", "isotope": "139La", "quadrupole_coupling_size_MHz": 123, "highest_NQR_line_MHz": 26.3}, "Pu": {"Vzz_1e21_V_per_m2": null}, "O1": {"Vzz_1e21_V_per_m2": 1.56, "asymmetry": 0.0, "isotope": "17O", "quadrupole_coupling_size_MHz": 0.963, "highest_NQR_line_MHz": 0.289}, "O2": {"Vzz_1e21_V_per_m2": 1.71, "asymmetry": 0.33, "isotope": "17O", "quadrupole_coupling_size_MHz": 1.06, "highest_NQR_line_MHz": 0.312}}}, "structure": {"cell": {"a": 7.415, "c": 20.843}, "sites": [["Cs", "9d", 0.5, 0, 0.5], ["La", "9e", 0.5, 0, 0], ["Pu", "3a", 0, 0, 0], ["O", "6c", 0, 0, 0.2779], ["O", "18h", 0.1551, 0.8449, 0.0524]], "relaxed_in": "r²SCAN+U (U = 1 eV on Pu)", "starting_structure": "a calculated one from the Alexandria database"}, "ground_state": {"method": "r²SCAN+U", "program": "dft", "energy_above_hull_meV_per_atom": 22, "magnetic_order": "ferromagnetic", "kind_of_order_is_decided_in_this_method": false}, "notes_on_the_results": {"notes": ["In 10²¹ V/m², Vzz comes out as +65.2 (asymmetry 0.00) at Pu. That isn't given as a value, since the f shell may be partly filled, and this calculation can't be relied on for which of its orbitals are filled.", "The remaining notes are on the crystal's structure and ground state.", "The ground state's moments on plutonium are the spins alone, without the orbital moments that spin–orbit coupling brings. The real moments on plutonium, and their order, may be quite different, or they may vanish.", "The magnetic order is undecided, since the lowest states are too close to rank with confidence. The spins lie 7.4 Å or more apart and hardly couple, so they would be paramagnetic at all but the lowest temperatures.", "The electrons with a U may settle in several states, and this is the lowest that a search found in this cell."]}, "run_times": {"this_property": ["r²SCAN+U single point with electric field gradients (15 atoms, 128 k-points, spin-polarised): 27 s on 16 vCPUs (Intel Xeon)."]}}